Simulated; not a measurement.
{"formula": "CaHfNi10", "space_group": "Pmmm", "property": "plasma frequency and Fermi velocity", "method": {"name": "r²SCAN", "program": "The DFT code and BoltzTraP2 26.3.1", "known_error": "In our tests on 28 metals, its plasma frequencies missed the measured ones by 13% in the median and were mostly too high, most of all in the magnets Fe and FeSn, at 1.7 and 2.6 times the measured."}, "notes": ["BoltzTraP2 interpolated the bands from 4046 irreducible k-points. The sums over the Fermi surface are at 300 K, without spin–orbit coupling. The plasma frequency is Drude's, unscreened. All electrons are taken to have one mean free path λ, which isn't calculated. Correlations that make electrons heavier are left out.", "These are the figures of the magnetic order that is given, and can change much with that order.", "The remaining notes are on the crystal's structure and ground state.", "r²SCAN can give a metal moments that are too large, or that the real one lacks, and can choose the wrong order."], "structure": {"cell": {"a": 3.903, "b": 4.776, "c": 8.275}, "sites": [["Ca", "1a", 0, 0, 0], ["Hf", "1g", 0, 0.5, 0.5], ["Ni", "1d", 0.5, 0, 0.5], ["Ni", "1f", 0.5, 0.5, 0], ["Ni", "2q", 0, 0, 0.341], ["Ni", "2r", 0, 0.5, 0.1775], ["Ni", "4v", 0.5, 0.2564, 0.2598]], "relaxed_in": "r²SCAN", "starting_structure": "a calculated one from the Alexandria database"}, "values": {"plasma_frequency_eV": 3.93, "rms_fermi_velocity_1e5_m_per_s": 3.19, "resistivity_times_mean_free_path_1e-16_ohm_m2": 11.6, "lowest_plasma_frequency_eV": 3.38, "highest_plasma_frequency_eV": 4.41, "resistivity_times_mean_free_path_along_best_axis_1e-16_ohm_m2": 9.0, "resistivity_times_mean_free_path_along_worst_axis_1e-16_ohm_m2": 15.4, "spin_polarisation_of_current_percent": 8}, "ground_state": {"method": "r²SCAN", "program": "dft", "energy_above_hull_meV_per_atom": 33, "magnetic_order": "ferromagnetic"}, "notes_on_the_results": {"notes": ["The plasma frequency is 4.41 eV along a, 3.94 along b and 3.38 along c, with a root mean square of 3.93.", "The resistivity times λ is 9.00 × 10⁻¹⁶ Ω m² along a, 12.1 along b and 15.4 along c, with a harmonic mean of 11.6.", "The mean plasma frequency is 2.89 eV for the majority spin and 2.67 eV for the minority spin, which add in squares. In these sums the two spins have 0.18 and 0.57 states per eV and atom, with root-mean-square velocities of 4.75 and 2.49 × 10⁵ m/s. With one relaxation time, the current's spin polarisation is 8%, in favour of the majority spin."]}, "run_times": {"this_property": ["r²SCAN single point with band energies, 23 runs (12 atoms, 576 k-points, spin-polarised): from 29 s (bands at 375 k-points) to 66 s (bands at 320 k-points) on 16 vCPUs (AMD EPYC), summing to 17 min.", "BoltzTraP2, band interpolation and Boltzmann transport, 4 runs (12 atoms, 22 bands): from 10 s (92 irreducible k-points) to 25 s (1,500 irreducible k-points) on 4 vCPUs (AMD EPYC), summing to 57 s.", "BoltzTraP2, band interpolation and Boltzmann transport (12 atoms, 22 bands, 4,046 irreducible k-points): 67 s on 32 vCPUs (AMD EPYC).", "Together these used 5.1 vCPU-hours."]}}